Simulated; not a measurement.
{"material": "amorphous SiO₂/largely crystalline HfO₂ with an oxide layer of 50% Ba and 50% Tl", "family": "dipole layers between amorphous silica and largely crystalline hafnia", "design": {"dopant": "Tl", "codopant": "Ba", "share": 50}, "added_cations_1e14_per_cm2": {"Ba": 3.63, "Tl": 3.63}, "method": "Learned potentials made this structure. NEP89 quenched the two films, and PET-MAD relaxed them, and then, with every mass set to 25 u, melted the middle of the stack at 5000 K, held it at 3200 K for 4.5 ps, cooled it to 1400 K in 9 ps and then to 100 K, and relaxed it. r²SCAN at 500 eV (PAW, Γ point, dipole correction) then relaxed it for up to 12 steps, towards 0.12 eV/Å. Atoms tagged 0 stayed where the potentials put them, and those tagged 2 moved as one body. The undoped stacks' and crystalline oxides' values were calculated beforehand in the DFT code, with the same PAW files. A threshold shift is the vacuum step of a blank, which is the same stack with a layer of HfO₂, less this stack's.", "check_against_measurements": "This method missed its check: for six elements, differences between mean shifts were 0.32 V off, where 0.25 was allowed and predicting no change gives 0.44. That supports a large change's direction, and not its size. The other quantities are unchecked. No measured shift was compared for Ba. No measured shift was compared for Tl.", "limits": "There is no silicon channel, gate metal or fixed charge, and the layer was put at the interface by hand. The potentials have no explicit long-range electrostatics. PET-MAD's energies favour large dipoles more than r²SCAN's do, so it probably exaggerates differences between layers. The slab's free faces can set its gap. The melt's height is fixed by an assumed volume for each oxide, which the added thickness mostly repeats.", "note": "This is one small glass. Its step scatters from glass to glass by 0.6 to 1.2 V, depending on the layer, so only the mean of many is a prediction. A state's shares are as the DFT code divides it among the atoms, and another division would give other shares.", "zero_of_the_shifts": "The blank only adds HfO₂ to HfO₂, which should shift nothing, yet its vacuum step lies 0.26 ± 0.05 V from that of the stack with no layer, for an unknown cause. So the zero of these shifts is unsure by about that much, and those from the blank were mostly more negative than the measured ones.", "threshold_shift_of_all_cells_V": {"mean": -1.198, "standard_error": 0.087, "cells": 123, "mean_from_the_stack_with_no_layer": -0.944}, "r2SCAN": {"vacuum_step_hafnia_less_silica_eV": -0.909, "slab_gap_eV": 3.367, "highest_filled_state_shares": {"O": 0.68, "Si": 0.0, "Hf": 0.05, "Ba": 0.0, "Tl": 0.27}, "lowest_empty_state_shares": {"O": 0.33, "Si": 0.01, "Hf": 0.06, "Ba": 0.09, "Tl": 0.51}, "threshold_shift_V": -0.61, "largest_force_left_eV_per_angstrom": 0.117, "dopants": {"Ba": {"effective_coordination_number": 5.22, "oxygen_bond_angstrom": 2.698, "share_of_its_oxygens_on_Si": 0.43, "share_of_its_oxygens_on_Hf": 0.61}, "Tl": {"effective_coordination_number": 4.39, "oxygen_bond_angstrom": 2.71, "share_of_its_oxygens_on_Si": 0.5, "share_of_its_oxygens_on_Hf": 0.67}}, "Si_O_Si_bridges": 44, "oxygens_on_one_Si": 8, "O_O_bonds": 0}, "structure_from_the_learned_potentials": {"cell_angstrom": [10.5, 10.5, 30.0], "elements": "O Si O Si O O O Si O O Si Si O O Si Si O Si O Si O O O O O O Si O O Si Si O Si O O O O O O O O O Si O Si Si Si Si O O O O O O O O Si Si O O O O Si Si O O Si O O O O Si O O Hf O Hf O O O O O O O Hf Hf O Hf O O O O O O O O O O O Hf O Hf O O O Hf Hf O Hf O Hf O O O O Hf O O O O O Hf Hf Hf O Hf O Hf O O O O O Hf Hf O Hf Hf Hf O Hf O Hf O O Ba O Ba Ba O Tl O Tl O Tl Ba Tl O", "tags": "10011010111001110001011000111001110010000001100101111000100010110011111012112111111111122212211122222221211122212221212122211111222121122221112211111111111111", "positions_angstrom": [[7.169, 2.386, 18.491], [8.084, 5.656, 6.913], [2.458, 1.23, 8.11], [0.968, 1.558, 12.012], [4.078, 6.31, 10.287], [4.621, 7.228, 5.818], [2.598, 3.162, 10.121], [8.967, 0.831, 7.498], [3.668, 7.369, 12.861], [6.21, 7.846, 10.861], [3.149, 3.468, 11.6], [7.81, 8.662, 7.115], [7.625, 8.585, 8.748], [8.468, 6.629, 10.929], [3.169, 6.533, 11.633], [6.686, 9.221, 9.98], [8.011, 5.58, 8.542], [2.859, 3.557, 6.08], [8.404, 7.239, 6.586], [6.942, 6.53, 11.467], [5.014, 1.647, 7.556], [7.122, 6.345, 13.105], [10.067, 2.377, 12.088], [6.356, 9.006, 6.483], [0.539, 3.223, 8.278], [4.599, 8.04, 8.282], [6.128, 3.482, 11.021], [9.354, 4.257, 10.366], [6.338, 5.082, 10.921], [5.016, 5.669, 6.232], [3.93, 6.607, 8.708], [7.188, 10.224, 11.104], [1.239, 7.379, 9.53], [2.844, 4.962, 12.09], [9.648, 1.973, 6.549], [4.716, 5.544, 7.81], [1.163, 0.903, 10.554], [10.43, 6.488, 9.266], [6.643, 5.344, 6.148], [5.637, 10.237, 9.072], [2.336, 6.854, 8.466], [2.965, 3.714, 7.692], [6.07, 1.26, 8.703], [7.485, 2.951, 11.829], [8.068, 5.29, 14.027], [10.417, 3.417, 6.759], [4.815, 8.59, 6.752], [10.307, 9.601, 12.963], [9.85, 0.458, 8.792], [9.935, 9.691, 11.36], [0.245, 0.215, 15.95], [2.211, 2.48, 12.522], [1.737, 7.099, 11.047], [3.967, 4.629, 5.485], [7.546, 1.38, 8.056], [0.984, 8.976, 9.357], [9.222, 10.443, 15.6], [3.644, 0.997, 6.967], [3.87, 9.921, 6.537], [9.304, 4.615, 6.528], [4.74, 3.144, 11.847], [1.226, 3.705, 5.777], [9.088, 5.748, 9.732], [9.022, 3.565, 11.775], [8.76, 9.914, 6.71], [3.258, 1.998, 5.721], [0.167, 10.22, 9.972], [8.626, 9.313, 16.651], [6.007, 2.516, 9.754], [9.163, 4.648, 12.967], [0.883, 0.391, 13.134], [2.073, 2.758, 8.644], [2.807, 10.126, 20.027], [3.171, 9.123, 22.693], [7.484, 2.995, 16.333], [8.503, 8.016, 20.829], [1.419, 8.009, 22.978], [3.032, 7.341, 18.727], [9.942, 3.915, 18.766], [3.523, 9.622, 17.254], [8.159, 1.186, 15.619], [1.282, 7.821, 20.855], [5.009, 2.41, 20.854], [3.343, 4.654, 19.51], [4.106, 9.0, 18.996], [2.881, 6.37, 20.419], [9.927, 6.764, 18.342], [10.17, 0.096, 24.081], [8.418, 4.194, 24.507], [4.917, 4.193, 24.515], [5.969, 10.338, 16.476], [8.421, 1.388, 24.456], [1.421, 9.448, 24.505], [6.237, 5.246, 19.508], [8.449, 5.54, 20.663], [5.513, 2.667, 16.389], [10.168, 9.124, 22.692], [8.418, 9.446, 24.507], [4.918, 6.636, 24.458], [3.17, 5.343, 24.083], [10.166, 1.346, 22.496], [3.171, 0.093, 24.084], [1.416, 6.637, 24.45], [8.006, 0.007, 19.572], [1.415, 1.389, 24.454], [4.401, 1.063, 16.87], [1.567, 3.817, 19.022], [1.579, 2.406, 20.619], [6.669, 0.094, 24.083], [3.172, 3.874, 22.692], [8.417, 2.758, 22.981], [3.518, 1.02, 15.169], [6.665, 3.874, 22.694], [3.171, 1.347, 22.501], [4.92, 9.444, 24.51], [6.75, 1.416, 20.265], [6.664, 6.597, 22.501], [4.809, 7.652, 20.809], [6.666, 9.125, 22.691], [5.285, 0.329, 19.119], [10.169, 6.596, 22.497], [8.418, 8.009, 22.981], [6.668, 5.342, 24.085], [7.143, 9.782, 17.925], [9.546, 3.436, 15.908], [10.08, 6.664, 20.341], [8.918, 6.096, 15.163], [9.84, 5.049, 16.973], [1.422, 4.195, 24.507], [3.17, 6.597, 22.5], [4.922, 1.387, 24.459], [1.344, 4.576, 17.136], [8.42, 6.635, 24.451], [3.34, 1.503, 20.193], [7.979, 4.084, 19.382], [10.17, 3.872, 22.692], [4.919, 8.007, 22.982], [1.421, 2.758, 22.98], [10.17, 5.343, 24.08], [2.955, 2.12, 18.266], [6.743, 6.908, 20.364], [9.038, 9.96, 13.962], [4.918, 2.756, 22.984], [6.668, 1.348, 22.5], [0.58, 8.341, 13.504], [2.867, 9.192, 14.556], [6.26, 8.165, 18.656], [1.364, 2.431, 15.402], [10.488, 0.002, 20.324], [1.114, 5.295, 20.365], [0.872, 6.071, 13.922], [7.831, 4.742, 17.408], [4.697, 5.044, 17.501], [8.231, 2.661, 20.86], [1.007, 8.056, 17.102], [6.719, 0.724, 13.282], [6.65, 7.281, 15.839], [7.132, 4.143, 14.649]]}, "structure_after_r2SCAN": {"cell_angstrom": [10.5, 10.5, 30.0], "elements": "O Si O Si O O O Si O O Si Si O O Si Si O Si O Si O O O O O O Si O O Si Si O Si O O O O O O O O O Si O Si Si Si Si O O O O O O O O Si Si O O O O Si Si O O Si O O O O Si O O Hf O Hf O O O O O O O Hf Hf O Hf O O O O O O O O O O O Hf O Hf O O O Hf Hf O Hf O Hf O O O O Hf O O O O O Hf Hf Hf O Hf O Hf O O O O O Hf Hf O Hf Hf Hf O Hf O Hf O O Ba O Ba Ba O Tl O Tl O Tl Ba Tl O", "tags": "10011010111001110001011000111001110010000001100101111000100010110011111012112111111111122212211122222221211122212221212122211111222121122221112211111111111111", "positions_angstrom": [[6.58, 2.534, 18.194], [8.084, 5.656, 6.913], [2.458, 1.23, 8.11], [0.91, 1.56, 12.014], [4.056, 6.247, 10.269], [4.621, 7.228, 5.818], [2.59, 3.156, 10.115], [8.967, 0.831, 7.498], [3.716, 7.348, 12.808], [6.118, 7.819, 10.714], [3.118, 3.444, 11.611], [7.81, 8.662, 7.115], [7.625, 8.585, 8.748], [8.416, 6.654, 10.888], [3.164, 6.493, 11.619], [6.662, 9.214, 9.963], [8.011, 5.58, 8.542], [2.859, 3.557, 6.08], [8.404, 7.239, 6.586], [6.863, 6.542, 11.357], [5.014, 1.647, 7.556], [6.965, 6.457, 12.982], [10.056, 2.445, 12.095], [6.356, 9.006, 6.483], [0.539, 3.223, 8.278], [4.599, 8.04, 8.282], [6.095, 3.459, 11.01], [9.326, 4.262, 10.357], [6.327, 5.047, 10.86], [5.016, 5.669, 6.232], [3.93, 6.607, 8.708], [7.124, 10.169, 11.136], [1.238, 7.379, 9.532], [2.812, 4.94, 12.09], [9.648, 1.973, 6.549], [4.716, 5.544, 7.81], [1.137, 0.884, 10.57], [10.43, 6.488, 9.266], [6.643, 5.344, 6.148], [5.637, 10.237, 9.072], [2.336, 6.854, 8.466], [2.965, 3.714, 7.692], [6.07, 1.26, 8.703], [7.438, 2.881, 11.789], [7.823, 5.352, 13.883], [10.417, 3.417, 6.759], [4.815, 8.59, 6.752], [10.102, 9.653, 12.929], [9.85, 0.458, 8.792], [9.842, 9.694, 11.304], [-0.266, 0.27, 16.062], [2.179, 2.445, 12.502], [1.736, 7.096, 11.05], [3.967, 4.629, 5.485], [7.546, 1.38, 8.056], [0.984, 8.976, 9.357], [8.782, 10.467, 15.5], [3.644, 0.997, 6.967], [3.87, 9.921, 6.537], [9.304, 4.615, 6.528], [4.711, 3.12, 11.84], [1.226, 3.705, 5.777], [9.08, 5.757, 9.734], [8.941, 3.553, 11.749], [8.76, 9.914, 6.71], [3.258, 1.998, 5.721], [0.144, 10.21, 9.97], [8.08, 9.257, 16.368], [5.958, 2.507, 9.736], [8.966, 4.676, 12.907], [0.712, 0.404, 13.13], [2.073, 2.758, 8.644], [2.313, 10.208, 19.714], [2.591, 9.216, 22.369], [7.023, 3.075, 16.106], [7.932, 8.144, 20.498], [0.838, 8.101, 22.654], [2.522, 7.402, 18.398], [9.391, 4.017, 18.547], [2.999, 9.696, 16.957], [7.69, 1.187, 15.534], [0.707, 7.945, 20.522], [4.454, 2.461, 20.516], [2.784, 4.719, 19.294], [3.585, 9.06, 18.684], [2.322, 6.479, 20.109], [9.404, 6.859, 18.039], [9.589, 0.188, 23.757], [7.838, 4.286, 24.183], [4.337, 4.285, 24.191], [5.402, 10.317, 16.007], [7.84, 1.48, 24.132], [0.841, 9.54, 24.181], [5.665, 5.378, 19.168], [7.87, 5.673, 20.362], [5.075, 2.662, 15.976], [9.588, 9.216, 22.368], [7.837, 9.538, 24.183], [4.338, 6.728, 24.134], [2.59, 5.436, 23.759], [9.586, 1.438, 22.173], [2.591, 0.185, 23.76], [0.836, 6.73, 24.126], [7.467, 0.123, 19.159], [0.835, 1.481, 24.13], [3.925, 1.134, 16.563], [0.989, 3.91, 18.801], [1.0, 2.458, 20.303], [6.089, 0.186, 23.76], [2.591, 3.966, 22.368], [7.837, 2.85, 22.657], [3.011, 1.068, 14.902], [6.085, 3.967, 22.37], [2.59, 1.439, 22.177], [4.339, 9.537, 24.187], [6.205, 1.491, 19.924], [6.083, 6.69, 22.178], [4.238, 7.759, 20.494], [6.086, 9.217, 22.367], [4.797, 0.402, 18.692], [9.588, 6.688, 22.173], [7.837, 8.101, 22.657], [6.087, 5.435, 23.761], [6.567, 9.86, 17.541], [9.068, 3.471, 15.738], [9.515, 6.788, 20.027], [8.667, 6.161, 15.013], [9.374, 5.141, 16.754], [0.841, 4.288, 24.183], [2.59, 6.689, 22.176], [4.342, 1.48, 24.136], [0.854, 4.66, 16.909], [7.84, 6.727, 24.127], [2.779, 1.587, 19.872], [7.401, 4.213, 19.107], [9.59, 3.964, 22.368], [4.339, 8.099, 22.658], [0.84, 2.85, 22.656], [9.59, 5.436, 23.756], [2.443, 2.208, 17.945], [6.174, 7.021, 20.05], [8.795, 10.084, 13.842], [4.338, 2.849, 22.66], [6.087, 1.441, 22.176], [0.33, 8.381, 13.509], [2.745, 9.158, 14.374], [5.705, 8.261, 18.338], [0.87, 2.436, 15.306], [9.921, 0.064, 19.979], [0.551, 5.418, 20.081], [0.658, 6.074, 13.753], [7.319, 4.869, 17.125], [3.998, 4.996, 17.215], [7.644, 2.756, 20.544], [0.492, 8.22, 16.728], [6.286, 0.646, 13.266], [6.214, 6.997, 15.816], [6.78, 4.261, 14.421]]}, "run_times": ["melt and quench of 2 cells with the learned potential PET-MAD, 64 runs (158 atoms): 1,939 to 5,186 s each on 4 vCPUs (AMD EPYC, Intel Xeon).", "r²SCAN relaxation, 123 runs (158 atoms): 122 to 1,612 s each on 16 vCPUs (AMD EPYC, Intel Xeon).", "HSE06 single point, 4 runs (158 atoms): 371 to 1,193 s each on 16 vCPUs (AMD EPYC, Intel Xeon)."]}